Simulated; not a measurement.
{"formula": "Ti4V2Mo", "space_group": "R-3m", "property": "Bader charges", "method": {"name": "r²SCAN, with Bader's analysis of the density", "program": "our DFT code", "known_error": "In our tests on over 100 crystals, our DFT code's and VASP's mean charges of an element differed by 0.01 e in the median, and by about 0.3 e at most, in perchlorates, where our DFT code's match a calculation with all the electrons."}, "notes": ["Sites are numbered by element in the order of the structure's list, and are given only where an element's atoms differ by 0.05 e or more.", "A Bader charge is not an oxidation state: in a salt it's usually smaller, and in an alloy it also counts how the atoms share the space.", "Our own script averages the atoms' charges, and gives any maximum of the density on a bond between two like atoms of a non-metal or metalloid to those atoms.", "Electrons between the atoms, as in an electride, count as an atom's unless the density has a maximum there.", "The remaining notes are on the crystal's structure and ground state.", "r²SCAN can give a metal moments that are too large, or that the real one lacks, and can choose the wrong order."], "structure": {"cell": {"a": 4.37, "c": 20.333}, "sites": [["Ti", "6c", 0, 0, 0.2896], ["Ti", "6c", 0, 0, 0.4332], ["V", "6c", 0, 0, 0.1449], ["Mo", "3a", 0, 0, 0]], "relaxed_in": "r²SCAN", "starting_structure": "a calculated one from the Alexandria database"}, "values": {"mean_charges_e": {"Ti": 0.74, "V": -0.45, "Mo": -2.08}, "charges_of_unlike_sites_e": {"Ti1": 0.82, "Ti2": 0.67}, "mean_basin_volumes_Å3": {"Ti": 12.8, "V": 17.4, "Mo": 26.3}}, "ground_state": {"method": "r²SCAN", "program": "our DFT code", "energy_above_hull_meV_per_atom": 28, "magnetic_order": "antiferromagnetic"}, "run_times": {"this_property": ["Our DFT code, r²SCAN single point with Bader charges (7 atoms, 864 k-points, spin-polarised): 5.0 min on 4 vCPUs (Intel Xeon)."]}}